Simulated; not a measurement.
{"formula": "RbNa2LiI4", "space_group": "Cmcm", "property": "orbital make-up of the electronic states", "method": {"name": "r²SCAN+rVV10, with Löwdin's projections of the states", "program": "our DFT code", "known_error": "In our tests on 61 crystals, our DFT code and VASP agreed within 0.05 eV on a centre and 1 point on a share nine times in ten, but another choice of orbitals often changes a share by 10 to 60% of itself, and typically moves a centre by 0.1 eV, or by 0.3 for an early metal's d and 0.7 for a metal's p."}, "notes": ["Our DFT code projects the states on free atoms' orbitals, made orthogonal by Löwdin's method, and our own script averages over energy, so counts and shares are approximate.", "A shell's centre is the mean energy of the middle 80% of its filled states, over all its element's atoms, and its marks are the means around their 10% and 90% points. Its count includes its share of the bonds, so a formally empty shell has one too.", "Energies are from the valence-band top, and states are counted down to −17 eV. A shell may have gaps between its marks, so its centre is a mean and needn't be a level. Weight in a distant band can pull a mark far out, and the centre too.", "The shares of the highest filled and the lowest empty state are means over any states that are degenerate with them. Those within 0.3 eV can differ, since a flatter band nearby can outweigh that state.", "These states are calculated without spin–orbit coupling, which would split I 5p and Rb 4p.", "The remaining notes are on the crystal's structure and ground state.", "The gap of a halide in r²SCAN+rVV10 is typically 25 to 35% too narrow, by our tests.", "With spin–orbit coupling a gap in r²SCAN+rVV10 is usually too narrow, so it needn't be nearer the real one than the gap without."], "caution": "Some of these results are doubtful; see the notes after them.", "values": {"filled_shells": {"Rb 4p": {"electrons_per_atom": 6.0, "centre_eV": -9.8, "lower_mark_eV": -9.9, "upper_mark_eV": -9.8}, "I 5p": {"electrons_per_atom": 5.7, "centre_eV": -1.0, "lower_mark_eV": -2.0, "upper_mark_eV": -0.2}}, "shares_within_0.3_eV_of_the_valence_band_top_percent": {"I 5p": 99, "the rest": 1}, "shares_within_0.3_eV_of_the_conduction_band_bottom_percent": {"I 5p": 3, "the rest": 97}, "shares_of_the_highest_filled_state_percent": {"I 5p": 99, "the rest": 1}, "shares_of_the_lowest_empty_state_percent": {"the rest": 100}}, "structure": {"cell": {"a": 4.626, "b": 15.609, "c": 15.84}, "sites": [["Rb", "4c", 0, 0.1163, 0.25], ["Na", "8f", 0, 0.3718, 0.0525], ["Li", "4c", 0, 0.8417, 0.25], ["I", "4a", 0, 0, 0], ["I", "4c", 0, 0.4374, 0.25], ["I", "8f", 0, 0.2627, 0.6146]], "relaxed_in": "r²SCAN+rVV10", "starting_structure": "a calculated one from the Alexandria database"}, "ground_state": {"method": "r²SCAN+rVV10", "program": "our DFT code", "energy_above_hull_meV_per_atom": 13, "magnetic_order": "none"}, "notes_on_the_results": {"notes": ["The highest energy at which Rb 4p holds most of the states is −9.71 eV, and the next band begins 7.35 eV above that.", "The rest of the states lies in shells that aren't named, such as most elements' outer s, or in no orbital, as between the atoms. At the conduction-band bottom it is so large that the named shells are a poor description. Most metals' empty p shells aren't projected on, so their neighbours' counts and shares take in part of that weight."]}, "run_times": {"this_property": ["Our DFT code, r²SCAN+rVV10 single point with density of states (16 atoms, 108 k-points, 676-point k-mesh for the density of states): 80 s on 16 vCPUs (Intel Xeon)."]}}